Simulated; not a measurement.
{"formula": "KClO3", "space_group": "P2_1/m", "property": "relaxed structure and ground state", "method": {"name": "PBE+D3", "program": "dft", "in_general": "The crystal is relaxed with density functional theory in a plane-wave PAW code, using PBE+D3, with spin. That is PBE, a GGA functional, with the D3(BJ) correction for dispersion forces. DFT starts from a learned potential's guess (PET-MAD or PET-OMat) where that lies near the starting structure, and from the starting structure too where the guess goes far. A few collinear magnetic orders are tried wherever a moment survives, and the relaxation keeps the starting symmetry unless such an order lowers it. All this is at 0 K, for perfectly ordered crystals, without zero-point energy, spin–orbit coupling or a Hubbard U."}, "values": {"volume_Å3_per_atom": 17.55, "density_g_per_cm3": 2.32, "formation_energy_eV_per_atom": -0.824, "band_gap_eV": 5.37, "least_direct_gap_eV": 5.37, "magnetic_order": "none"}, "structure": {"cell": {"a": 4.679, "b": 5.623, "c": 7.042, "beta": 108.7}, "sites": [["K", "2e", 0.1445, 0.25, 0.2913], ["Cl", "2e", 0.4491, 0.25, 0.8239], ["O", "2e", 0.7888, 0.25, 0.8845], ["O", "4f", 0.3413, 0.0345, 0.6927]], "relaxed_in": "PBE+D3", "starting_structure": "a measured one from the Crystallography Open Database", "before_relaxation": {"space_group": "P2_1/m", "cell": {"a": 4.63, "b": 5.568, "c": 6.968, "beta": 108.37}, "sites": [["K", "2e", 0.1469, 0.25, 0.2914], ["Cl", "2e", 0.4465, 0.25, 0.8255], ["O", "2e", 0.7844, 0.25, 0.8835], ["O", "4f", 0.3399, 0.0361, 0.6943]]}}, "measured": ["Measured at an unlisted temperature: a = 4.630 Å, b = 5.568 Å, c = 6.968 Å and β = 108.37° (Acta Crystallographica B 37, 913, 1981; COD 2106873). The relaxed volume is 2.9% larger. In the measured cell, the relaxed fractional coordinates put every atom within 0.02 Å of its measured place."], "notes_on_the_results": {"notes": ["Relaxed KClO₃: space group P2_1/m, 10 atoms in the primitive cell, 17.55 Å³ per atom, 2.32 g/cm³", "Neighbours: K has 9 O at 2.81 to 3.13 Å. Cl has 3 O at 1.51 Å. O1 has 1 Cl at 1.51 Å and 3 K (1 at 2.81 and 2 at 3.13 Å). O2 has 1 Cl at 1.51 Å and 3 K (1 at 2.81, 1 at 2.86 and 1 at 2.94 Å).", "Formation energy: −0.824 eV per atom, from bcc K (space group Im-3m), Cl₂ molecules and O₂ molecules.", "Magnetism: no moments survive from a start with parallel spins.", "Band gap (PBE+D3): 5.37 eV, direct, at a point near k = (0.5, 0.3, −0.5). The valence bands are as high at a point near k = (0.5, 0.2, −0.5), to within 0.01 eV. Here k is in the reciprocal axes of the conventional cell."]}, "run_times": {"this_calculation": ["PBE+D3 single point, 2 runs (10 atoms): 6 s (216 k-points) and 7 s (48 k-points, spin-polarised) on 4 vCPUs (AMD EPYC).", "PBE+D3 relaxation (10 atoms, 48 k-points, 8 steps): 7 s on 4 vCPUs (AMD EPYC).", "PBE+D3 single point with band energies, 3 runs (10 atoms, 48 k-points): from 4 s (bands at 39 k-points) to 7 s (bands at 122 k-points) on 4 vCPUs (AMD EPYC), summing to 15 s.", "s-dftd3, D3 dispersion energies at several volumes (10 atoms): 2 s on 4 vCPUs (AMD EPYC).", "Together these used 2.5 vCPU-minutes."]}}